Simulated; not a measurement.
{"formula": "Ca3Ga3TaSi2O14", "space_group": "P321", "property": "spin–orbit splittings at the band edges", "method": {"name": "r²SCAN with spin–orbit coupling", "program": "dft", "known_error": "In our tests on 11 semiconductors with no atom heavier than tellurium, r²SCAN's split-off energies were typically 5% under the measured ones (in Carrier and Wei, arXiv:cond-mat/0403409), while its gaps are usually too narrow, and its spin splittings have had only one test against measurement (Sakano et al., arXiv:1205.3005)."}, "notes": ["The bands, and so the gap, were made self-consistent with spin–orbit coupling, with no atom moved.", "Coordinates of k are in the reciprocal axes of the conventional cell.", "The remaining notes are on the crystal's structure and ground state.", "In a wide-gap oxide of Ti, V, Nb, Ta, Mo or W, the gap in r²SCAN is typically 0 to 15% below the measured edge of absorption, by our tests."], "structure": {"cell": {"a": 8.105, "c": 4.978}, "sites": [["Ca", "3e", 0.4234, 0, 0], ["Ga", "3f", 0.7448, 0, 0.5], ["Ta", "1a", 0, 0, 0], ["Si", "2d", "1/3", "2/3", 0.5511], ["O", "2d", "1/3", "2/3", 0.2304], ["O", "6g", 0.0846, 0.2252, 0.2361], ["O", "6g", 0.1554, 0.679, 0.6903]], "relaxed_in": "r²SCAN", "starting_structure": "a measured one from the Crystallography Open Database"}, "values": {"r²SCAN_gap_without_the_coupling_eV": 4.76, "r²SCAN_gap_with_the_coupling_eV": 4.74, "valence_top_at": "near k = (0, 0, 0.32)", "conduction_bottom_at": "near k = (0.01, 0.01, 0)", "valence_spin_splitting_meV": 12, "conduction_spin_splitting_meV": 2, "conduction_spin_splitting_coefficient_α_eV_Å": 0.07}, "ground_state": {"method": "r²SCAN", "program": "dft", "energy_above_hull_meV_per_atom": 4, "magnetic_order": "none"}, "notes_on_the_results": {"notes": ["Without the coupling, neither edge is a threefold level that lies clear of the other bands, so no split-off energy is given.", "Spins at the valence edge: the band's two branches lie 12 meV apart, with their spins along [0 0 1]. The edge is a valley away from the k-points at which time reversal makes them meet, so it has no Rashba coefficient.", "Spins at the conduction edge: the band's two branches lie 1.8 meV apart. The edge lies 0.012 Å⁻¹ from Γ, where time reversal makes them meet, and under 1 meV lower than the band there. Near Γ they part by 2αk, with a linear coefficient α of 0.07 eV Å across [0 0 1] and next to nothing along it. The spins point towards the point or away from it, in a radial pattern. Their component along any one axis makes up at most 50% of their squared length, with each direction of k weighted by its splitting squared."]}, "run_times": {"this_property": ["r²SCAN+SOC single point with band energies (23 atoms, 36 k-points, with a search for the band edges): 10 min on 16 vCPUs (Intel Xeon)."]}}